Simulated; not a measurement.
{"formula": "C20H15N3O2", "space_group": "P-1", "property": "band gap", "method": {"name": "HSE06, without phonons or spin–orbit coupling, but for the values that name the coupling", "program": "dft", "known_error": ""}, "notes": ["Coordinates of k are in the reciprocal axes of the conventional cell."], "values": {"band_gap_eV": 3.26, "gap_type": "indirect, but nearly direct", "valence_top_at": "Γ", "conduction_bottom_at": "zone-boundary point k = (0, 0.5, 0)", "least_direct_gap_eV": 3.27, "least_direct_gap_at": "Γ", "band_gap_with_spin_orbit_eV": 3.26}, "structure": {"cell": {"a": 8.091, "b": 9.932, "c": 9.884, "alpha": 84.53, "beta": 85.12, "gamma": 78.4}, "sites": [["C", "2i", 0.0098, 0.1675, 0.1051], ["C", "2i", 0.0128, 0.9614, 0.8272], ["C", "2i", 0.0587, 0.3509, 0.6209], ["C", "2i", 0.0618, 0.2749, 0.5055], ["C", "2i", 0.0945, 0.7207, 0.5498], ["C", "2i", 0.1331, 0.9343, 0.1865], ["C", "2i", 0.1357, 0.7259, 0.9134], ["C", "2i", 0.1758, 0.9808, 0.7772], ["C", "2i", 0.213, 0.3483, 0.6826], ["C", "2i", 0.217, 0.2, 0.4518], ["C", "2i", 0.2283, 0.5727, 0.378], ["C", "2i", 0.2391, 0.6442, 0.4923], ["C", "2i", 0.2471, 0.5018, 0.0099], ["C", "2i", 0.2878, 0.961, 0.1374], ["C", "2i", 0.2958, 0.093, 0.0739], ["C", "2i", 0.2931, 0.7467, 0.8614], ["C", "2i", 0.3116, 0.8746, 0.7935], ["C", "2i", 0.3123, 0.4188, 0.8887], ["C", "2i", 0.3628, 0.2745, 0.6275], ["C", "2i", 0.3633, 0.2013, 0.5122], ["H", "2i", 0.0983, 0.7775, 0.6373], ["H", "2i", 0.0765, 0.4703, 0.8205], ["H", "2i", 0.1204, 0.8337, 0.2348], ["H", "2i", 0.1914, 0.0796, 0.7271], ["H", "2i", 0.203, 0.4308, 0.0894], ["H", "2i", 0.2178, 0.1422, 0.3638], ["H", "2i", 0.3417, 0.5123, 0.3304], ["H", "2i", 0.3604, 0.6377, 0.5339], ["H", "2i", 0.3498, 0.5425, 0.0459], ["H", "2i", 0.4011, 0.882, 0.1453], ["H", "2i", 0.4047, 0.6673, 0.8757], ["H", "2i", 0.4168, 0.1175, 0.0347], ["H", "2i", 0.4372, 0.8888, 0.7556], ["H", "2i", 0.4791, 0.2725, 0.6744], ["H", "2i", 0.4833, 0.144, 0.4723], ["O", "2i", 0.1047, 0.6084, 0.9837], ["O", "2i", 0.4578, 0.3525, 0.8814], ["N", "2i", 0.0854, 0.5745, 0.3227], ["N", "2i", 0.1634, 0.193, 0.0572], ["N", "2i", 0.1974, 0.4232, 0.7957]], "relaxed_in": "r²SCAN+rVV10", "starting_structure": "a measured one from the Crystallography Open Database"}, "ground_state": {"method": "r²SCAN+rVV10", "program": "dft", "energy_above_hull_meV_per_atom": 210, "band_gap_eV": 2.52, "magnetic_order": "none"}, "notes_on_the_results": {"notes": ["Spin–orbit coupling doesn't change the gap in r²SCAN on this structure, and so is taken not to change HSE06's.", "The remaining notes are on the crystal's structure and ground state.", "Its volume ends 6% smaller than in the measured structure from which it began. The calculation leaves out thermal and zero-point expansion."]}, "run_times": {"this_property": ["HSE06 single point with band energies (80 atoms, 12 k-points, bands at 6 k-points): 63 s on 32 vCPUs (Intel Xeon).", "r²SCAN single point, 2 runs (80 atoms): 13 s (12 k-points) and 68 s (60 k-points) on 16 vCPUs (Intel Xeon).", "r²SCAN single point with band energies, 2 runs (80 atoms, 12 k-points): 46 s (bands at 29 k-points) and 67 s (bands at 86 k-points) on 16 vCPUs (Intel Xeon).", "r²SCAN+SOC single point with band energies (80 atoms, 12 k-points, with a search for the band edges over many further k-points): 46 s on 16 vCPUs (Intel Xeon).", "Together these used 98 vCPU-minutes.", "Of these, the runs added for a study of the band edges with spin–orbit coupling (methods run: r²SCAN, r²SCAN+SOC) used 64 vCPU-minutes.", "A calculation may also rest on runs that weren't added for it."]}}